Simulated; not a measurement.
{"formula": "Ba2RhZn", "space_group": "P6_3/mmc", "property": "Bader charges", "method": {"name": "r²SCAN+rVV10, with Bader's analysis of the density", "program": "our DFT code", "known_error": "In our tests on over 100 crystals, our DFT code's and VASP's mean charges of an element differed by 0.01 e in the median, and by about 0.3 e at most, in perchlorates, where our DFT code's match a calculation with all the electrons."}, "notes": ["A Bader charge is not an oxidation state: in a salt it's usually smaller, and in an alloy it also counts how the atoms share the space.", "Our own script averages the atoms' charges, and gives any maximum of the density on a bond between two like atoms of a non-metal or metalloid to those atoms.", "Electrons between the atoms, as in an electride, count as an atom's unless the density has a maximum there."], "caution": "The crystal's structure or ground state is in some doubt; see the notes after the results.", "values": {"mean_charges_e": {"Ba": 0.79, "Rh": -1.33, "Zn": -0.26}, "mean_basin_volumes_Å3": {"Ba": 46.7, "Rh": 30.4, "Zn": 20.8}}, "structure": {"cell": {"a": 4.432, "c": 16.997}, "sites": [["Ba", "4f", "1/3", "2/3", 0.6269], ["Rh", "2b", 0, 0, 0.25], ["Zn", "2c", "1/3", "2/3", 0.25]], "relaxed_in": "r²SCAN+rVV10", "starting_structure": "a calculated one from the Open Quantum Materials Database"}, "ground_state": {"method": "r²SCAN+rVV10", "program": "our DFT code", "energy_above_hull_meV_per_atom": 5, "magnetic_order": "none"}, "notes_on_the_results": {"notes": ["The remaining notes are on the crystal's structure and ground state.", "The crystal lies 5 meV per atom above another structure of this formula, one from OQMD in space group P6_3/mmc too but with its atoms arranged differently."]}, "run_times": {"this_property": ["Our DFT code, r²SCAN+rVV10 single point with Bader charges (8 atoms, 363 k-points): 32 s on 4 vCPUs (Intel Xeon)."]}}